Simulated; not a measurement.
{"formula": "Cs3SnF7", "space_group": "P4/mbm", "property": "band gap", "method": {"name": "HSE06, without phonons or spin–orbit coupling, but for the values that name the coupling", "program": "dft"}, "notes": ["The change that spin–orbit coupling makes to the gap is from HSE06 made self-consistent with it."], "values": {"band_gap_eV": 5.88, "gap_type": "direct", "valence_top_at": "Γ", "conduction_bottom_at": "Γ", "least_direct_gap_eV": 5.88, "band_gap_with_spin_orbit_eV": 5.87, "least_direct_gap_with_spin_orbit_eV": 5.87}, "structure": {"cell": {"a": 8.522, "c": 6.406}, "sites": [["Cs", "2a", 0, 0, 0], ["Cs", "4h", 0.1916, 0.6916, 0.5], ["Sn", "2d", 0, 0.5, 0], ["F", "2b", 0, 0, 0.5], ["F", "4g", 0.1636, 0.6636, 0], ["F", "8k", 0.3864, 0.8864, 0.2218]], "relaxed_in": "r²SCAN", "starting_structure": "a guess, made by putting other elements into another crystal's structure, and relaxing or resizing it with learned potentials"}, "ground_state": {"method": "r²SCAN", "program": "dft", "energy_above_hull_meV_per_atom": 4, "band_gap_eV": 4.6, "band_gap_with_spin_orbit_eV": 4.59, "magnetic_order": "none"}, "notes_on_the_results": {"on_the_method": {"known_error": "In our tests on ten ionic halides to which it gave 4 to 6 eV, HSE06 was 1.1 to 2.6 eV narrower than the measured band gap."}}, "run_times": {"this_property": ["HSE06 single point with band energies (22 atoms, 3×3×3 k-mesh, bands at 5 k-points): 59 s on 16 vCPUs (Intel Xeon).", "HSE06 single point (22 atoms, 8 k-points): 8 s on 16 vCPUs (AMD EPYC).", "HSE06+SOC single point (22 atoms, 8 k-points): 2.4 min on 16 vCPUs (Intel Xeon).", "Together these used 57 vCPU-minutes."]}}